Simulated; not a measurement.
{"formula": "VPd14Al", "space_group": "P4/mmm", "property": "electric field gradients and quadrupole couplings", "method": {"name": "r²SCAN", "program": "our DFT code", "known_error": "In our tests on 74 crystals, none a known magnet or with a U, 83 quadrupole couplings lay typically 10% from the measured ones, but small ones can be far off, and in four salts with nearly degenerate d orbitals Fe's Mössbauer splittings were mostly 1.6 to 3 times too large."}, "notes": ["The gradients are for atoms at rest. Vzz is the tensor's principal value of largest size. A coupling is the size of eQVzz/h, for the isotope's tabulated quadrupole moment Q (Stone, IAEA, INDC(NDS)-0833, 2021). A site's number counts its element's sites in the structure's order.", "The gradients are those of the magnetic state, whose order, uneven filling of the orbitals or slight distortion can give a site a gradient or an asymmetry that the structure's symmetry forbids. Where it makes a site's atoms differ, the largest is given. An NQR line leaves out the hyperfine field of that order, which would split it.", "The remaining notes are on the crystal's structure and ground state.", "r²SCAN can give a metal moments that are too large, or that the real one lacks, and can choose the wrong order."], "caution": "Some of these results are doubtful; see the notes after them.", "structure": {"cell": {"a": 5.5, "c": 7.777}, "sites": [["V", "1a", 0, 0, 0], ["Pd", "1b", 0, 0, 0.5], ["Pd", "1d", 0.5, 0.5, 0.5], ["Pd", "2e", 0, 0.5, 0.5], ["Pd", "2f", 0, 0.5, 0], ["Pd", "8r", 0.2495, 0.2495, 0.2416], ["Al", "1c", 0.5, 0.5, 0]], "relaxed_in": "r²SCAN", "starting_structure": "a calculated one from the Alexandria database"}, "values": {"sites": {"V": {"Vzz_1e21_V_per_m2": -0.53, "asymmetry": 0.0, "isotope": "51V", "quadrupole_coupling_size_MHz": 0.67, "highest_NQR_line_MHz": 0.144}, "Pd1": {"Vzz_1e21_V_per_m2": -2.19, "asymmetry": 0.0, "isotope": "105Pd", "quadrupole_coupling_size_MHz": 35.0, "highest_NQR_line_MHz": 10.5}, "Pd2": {"Vzz_1e21_V_per_m2": -3.61, "asymmetry": 0.0, "isotope": "105Pd", "quadrupole_coupling_size_MHz": 57.6, "highest_NQR_line_MHz": 17.3}, "Pd3": {"Vzz_1e21_V_per_m2": 0.61, "asymmetry": 0.38, "isotope": "105Pd", "quadrupole_coupling_size_MHz": 9.7, "highest_NQR_line_MHz": 2.83}, "Pd4": {"Vzz_1e21_V_per_m2": 4.99, "asymmetry": 0.91, "isotope": "105Pd", "quadrupole_coupling_size_MHz": 79.6, "highest_NQR_line_MHz": 21.4}, "Pd5": {"Vzz_1e21_V_per_m2": 3.0, "asymmetry": 0.58, "isotope": "105Pd", "quadrupole_coupling_size_MHz": 47.9, "highest_NQR_line_MHz": 13.6}, "Al": {"Vzz_1e21_V_per_m2": -0.38, "asymmetry": 0.0, "Vzz_axis": "along c", "isotope": "27Al", "quadrupole_coupling_size_MHz": 1.35, "highest_NQR_line_MHz": 0.405}}}, "ground_state": {"method": "r²SCAN", "program": "our DFT code", "energy_above_hull_meV_per_atom": 27, "magnetic_order": "ferromagnetic"}, "notes_on_the_results": {"notes": ["By Löwdin's projections, Al's p orbital along the axis of Vzz holds 0.72 electrons, and the two across it 0.71 each on average. These counts move charge from anions to cations, so they compare only between sites with like neighbours, and to about 0.03 electron. In our tests an imbalance of under 0.2 electron followed the gradient poorly.", "The gradient at Pd1, Pd2, Pd3, Pd4 and Pd5 is what is left of large parts that cancel. In our repeats of gradients over 0.3 × 10²¹ V/m² that passed our other checks, our DFT code's and VASP's sizes differed by over a quarter at 3 of 36 sites of Pd and 12 of 55 of Pt.", "At V, Pd1, Pd2, Pd3, Pd4 and Pd5, a coarser mesh of k-points may change the gradient by up to a quarter, or by 0.04 × 10²¹ V/m² where it is small.", "Where the asymmetry is near 1, Vzz's sign and axis say little."]}, "run_times": {"this_property": ["Our DFT code, r²SCAN single point with electric field gradients, 2 runs (16 atoms, spin-polarised): 50 s (392 k-points) and 2.8 min (768 k-points) on 16 vCPUs.", "Our DFT code, r²SCAN single point (16 atoms, 1,152 k-points, spin-polarised): 3.9 min on 16 vCPUs (Intel Xeon).", "Together these used 2.0 vCPU-hours."]}}